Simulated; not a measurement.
{"formula": "Ni2RuS4", "space_group": "Imma", "property": "magnetocrystalline anisotropy and orbital moments", "method": {"name": "r²SCAN with spin–orbit coupling, in the projected form, by second variation, summed by tetrahedra, without the spins' canting", "program": "dft", "known_error": "On 20 ferromagnetic metals in our tests, given their measured structures and orders, it had the measured easy direction for 16 and the anisotropy constant within a factor of two for 10, but another order can reverse its sign. r²SCAN has no unique form for spins that can tilt. On 60 random magnets with small cells, in the DFT code but with smearing, older PAW data and coarser k-meshes, the spin–orbit part in its multicollinear form, which we trust less, differed from the projected form's by a median of 21%, and had the other sign for 6."}, "notes": ["The anisotropy is for 0 K, and includes the dipolar energy. We haven't tested the orbital moments against measurements.", "An element's sites are numbered as they come in the structure.", "The remaining notes are on the crystal's structure and ground state.", "r²SCAN can give a metal moments that are too large, or that the real one lacks, and can choose the wrong order."], "caution": "The crystal's structure or ground state is in some doubt; see the notes after the results.", "values": {"anisotropy_constant_MJ_per_m3": 0.31, "anisotropy_energy_meV_per_magnetic_atom": 0.21, "easy_axis": "c", "hard_axis": "b", "direction_is_clear_of_the_k_point_error": true, "spin_magnetisation_T": 0.08, "orbital_moments_μB": {"spins along c": {"Ni1": 0.02, "Ni2": 0.024, "Ru": 0.007, "S1": 0.005}, "spins along a": {"Ni1": 0.019, "Ni2": 0.027, "Ru": 0.021, "S1": 0.001}}}, "structure": {"cell": {"a": 6.579, "b": 6.843, "c": 9.623}, "sites": [["Ni", "4a", 0, 0, 0], ["Ni", "4e", 0, 0.25, 0.6279], ["Ru", "4c", 0.25, 0.25, 0.25], ["S", "8h", 0, 0.0048, 0.2395], ["S", "8i", 0.2358, 0.25, 0.0047]], "relaxed_in": "r²SCAN", "starting_structure": "a calculated one from the Alexandria database"}, "ground_state": {"method": "r²SCAN", "program": "dft", "energy_above_hull_meV_per_atom": 96, "magnetic_order": "ferrimagnetic", "kind_of_order_is_decided_in_this_method": false}, "notes_on_the_results": {"notes": ["Spin–orbit coupling is added to the collinear state by second variation. In r²SCAN the spin moments within atomic spheres are Ni1 −0.36, Ni2 0.30, Ru 0.56, S1 0.05 μB. The magnetic atoms are taken to be those of Ru.", "The easiest direction is c. Spins along a cost 0.208 meV per magnetic atom more, and along b, the hardest, 0.867. The barrier between the first two is K = 0.308 MJ/m³, to within about 0.032 from the k-points and how they are summed.", "In meV per magnetic atom, the energy along a less that along c is made of +0.224 from spin–orbit coupling in second variation with smearing, −0.013 from removing the smearing and −0.004 from the dipolar fields between the atoms (without a sample's shape). Half the change in each element's spin–orbit energy is Ni −0.001, Ru +0.209, S +0.024. That splits what two elements cause together equally between them, and would add up to the first part if second order were exact.", "Orbital moments are means over a site's atoms, projected on orthogonalised (Löwdin) atomic orbitals, in second variation, and positive where parallel to the atom's spin.", "The anisotropy field 2|K|/M would be 9.1 T and the hardness 7.34, but no field, magnetic hardness or energy product is given as a value where μ₀M is under 0.2 T.", "The dipolar part is summed over the spin density of the run without spin–orbit coupling. It leaves out each atom's field on itself, taking an atom to be all the points that lie nearest to it.", "In its projected form, r²SCAN sees the spin density only along the direction that is being tested, so a tilt of the spins away from that direction has no exchange field. Symmetry lets the spins cant when they lie along some of these directions. The projected form leaves out the energy of that canting, which can exceed the whole anisotropy, and reverse its sign.", "The finest k-mesh has 1,536 points. The directions' energies are summed on it by tetrahedra, which have no smearing but converge more slowly with the k-mesh. The density, the spin and orbital moments and the elements' shares have a Gaussian smearing of 0.1 eV. The PAW data and the cutoff, of 528 eV, are the defaults of the DFT code.", "The remaining notes are on the crystal's structure and ground state.", "The magnetic order is undecided, since the lowest states are too close to rank with confidence.", "The ground state leaves out spin–orbit coupling, which is strong on Ru, and can change or remove the moments, and with them the order and any gap."]}, "run_times": {"this_property": ["r²SCAN single point (14 atoms, 192 k-points, spin-polarised): 66 s on 4 vCPUs (Intel Xeon).", "NumPy and SciPy, dipolar sum over the spin density: 14 s on 4 vCPUs (Intel Xeon).", "r²SCAN single point with force-theorem magnetic anisotropy, continued from the converged state (14 atoms, 192 k-points, 1,536-point k-mesh for the non-self-consistent bands, spin-polarised): 9.2 min on 4 vCPUs (Intel Xeon).", "Together these used 42 vCPU-minutes."]}}